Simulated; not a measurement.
{"formula": "Lu2SiO5", "space_group": "P2_1/c", "property": "vacancy", "of": {"defect": "Lu vacancy", "charge": 0}, "method": {"name": "r²SCAN supercell, relaxed in a fixed cell", "program": "dft", "known_error": "In 25 pure metals the vacancy's energy was 0.3 eV from the measured one on average and up to 1.1 eV off, and five vacancies other than O's in compounds with a gap were 0.2 to 1.1 eV too low; no alloy or metallic compound was checked, and of magnetic compounds only two oxides, whose O vacancies were 0.3 and 0.9 eV too high."}, "notes": ["Only the neutral defect was calculated, though in a crystal with a gap a charged one may cost less.", "An element's sites are numbered in the order in which the structure lists them.", "The remaining notes are on the crystal's structure and ground state.", "A real form can lie above another if it is made at high pressure or temperature. DFT can also misrank two forms, as r²SCAN puts rutile above anatase, and hcp Co above bcc.", "The gap in r²SCAN is typically 20 to 30% too narrow, by our tests."], "caution": "The crystal's structure or ground state is in some doubt; see the notes after the results.", "values": {"formation_energy_with_its_atom_put_in_its_element_eV": null, "element_as": null, "change_of_net_moment_muB": null}, "structure": {"cell": {"a": 9.044, "b": 6.636, "c": 6.609, "beta": 101.55}, "sites": [["Lu", "4e", 0.0328, 0.1187, 0.2296], ["Lu", "4e", 0.3557, 0.141, 0.0082], ["Si", "4e", 0.2978, 0.5966, 0.0002], ["O", "4e", 0.1081, 0.1216, 0.925], ["O", "4e", 0.1152, 0.6455, 0.9769], ["O", "4e", 0.2884, 0.0599, 0.3023], ["O", "4e", 0.3565, 0.0632, 0.6842], ["O", "4e", 0.3993, 0.704, 0.5031]], "relaxed_in": "r²SCAN", "starting_structure": "a measured one from the Crystallography Open Database"}, "ground_state": {"method": "r²SCAN", "program": "dft", "energy_above_hull_meV_per_atom": 19, "magnetic_order": "none"}, "notes_on_the_results": {"notes": ["Its energy isn't settled. Of the 86 atoms over 5.1 Å away, it moves 1 by more than the 0.5 Å that is allowed. The largest such move is O's 0.60 Å, so the supercell may be too small for it, or the crystal unstable. In a supercell of 128 atoms that repeats every 12.1 Å, the calculation gave 13.76 eV for the vacancy on Lu1, against hcp Lu (space group P6_3/mmc, ferromagnetic in r²SCAN, unlike the real metal; the moments lower that metal by about 25 meV per Lu atom). The cell's net moment changed by 1.00 μB. A lone vacancy's energy in this crystal may be very different, so nothing here counts as a value. A learned potential (PET-OMat) gave DFT its first guess. Eight further starting structures for DFT, on one of the sites, had a new bond between two of the vacancy's anions, or one anion moved into the empty site. One of the second kind gave the lowest form. Such a starting structure might lower another site too.", "The remaining notes are on the crystal's structure and ground state.", "The crystal lies 19 meV per atom above another structure of this formula, a measured one (COD 2300211) in space group C2/c."]}, "run_times": {"this_property": ["The learned potential PET-OMat, relaxations of a supercell with a vacancy (127 atoms, 2 defect positions): 3.5 min on 16 vCPUs (AMD EPYC).", "r²SCAN relaxation in a fixed cell, 21 runs (4 k-points): from 67 s (128 atoms, 6 steps) to 4.8 min (127 atoms, spin-polarised, 12 steps) on 16 vCPUs, summing to 50 min.", "r²SCAN single point, 25 runs: from 13 s (32 atoms, 48 k-points) to 3.0 min (127 atoms, 12 k-points, spin-polarised) on 16 vCPUs (AMD EPYC), summing to 32 min.", "r²SCAN single point (32 atoms, 16 k-points): 26 s on 4 vCPUs (AMD EPYC).", "Together these used 23 vCPU-hours.", "Its runs, timed or not, include those on the perfect crystal, but not any shared ones behind its element's energy."]}}